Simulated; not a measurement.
{"formula": "CsRb2UF6", "space_group": "R3", "property": "electric field gradients and quadrupole couplings", "method": {"name": "r²SCAN+U (U = 1 eV on uranium)", "program": "dft", "known_error": "In our tests on 74 crystals, none a known magnet or with a U, 83 quadrupole couplings lay typically 10% from the measured ones, but small ones can be far off, and in four salts with nearly degenerate d orbitals Fe's Mössbauer splittings were mostly 1.6 to 3 times too large."}, "notes": ["The gradients are for atoms at rest. Vzz is the tensor's principal value of largest size. A coupling is the size of eQVzz/h, for the isotope's tabulated quadrupole moment Q (Stone, IAEA, INDC(NDS)-0833, 2021). A site's number counts its element's sites in the structure's order.", "Spin–orbit coupling is left out, which can move the gradients at and beside U. In our tests it moved some heavy elements' by next to nothing, and Bi's in Bi₂Se₃ by over half.", "The gradients are those of the magnetic state, whose order, uneven filling of the orbitals or slight distortion can give a site a gradient or an asymmetry that the structure's symmetry forbids. Where it makes a site's atoms differ, the largest is given. An NQR line leaves out the hyperfine field of that order, which would split it.", "The remaining notes are on the crystal's structure and ground state.", "The ground state's moments on uranium are the spins alone, without the orbital moments that spin–orbit coupling brings. The real moments on uranium, and their order, may be quite different, or they may vanish.", "In our tests on UO₂, CeO₂ and CeF₃, the gap in r²SCAN+U was about 1 to 3 eV too narrow (against the measured gaps in Chen and Kaltsoyannis, J. Phys. Chem. C 126, 11426, 2022; Lukens et al., Chemical Science, 2023; and Itoh et al., Journal of Luminescence, 2009).", "With spin–orbit coupling a gap in r²SCAN+U is usually too narrow, so it needn't be nearer the real one than the gap without.", "r²SCAN+U can choose the wrong magnetic order, or give one to a crystal that really has none."], "caution": "The crystal's structure or ground state is in some doubt; see the notes after the results.", "values": {"sites": {"Cs": {"Vzz_1e21_V_per_m2": 4.58, "asymmetry": 0.0, "isotope": "133Cs", "quadrupole_coupling_size_MHz": 0.38, "highest_NQR_line_MHz": 0.081}, "Rb1": {"Vzz_1e21_V_per_m2": 4.86, "asymmetry": 0.0, "Vzz_axis": "along c", "isotope": "87Rb", "quadrupole_coupling_size_MHz": 15.7, "highest_NQR_line_MHz": 7.84}, "Rb2": {"Vzz_1e21_V_per_m2": 0.76, "asymmetry": 0.0, "Vzz_axis": "along c", "isotope": "87Rb", "quadrupole_coupling_size_MHz": 2.45, "highest_NQR_line_MHz": 1.23}, "U": {"Vzz_1e21_V_per_m2": null}, "F1": {"Vzz_1e21_V_per_m2": 0.91, "asymmetry": 0.52}, "F2": {"Vzz_1e21_V_per_m2": 1.42, "asymmetry": 0.45}}}, "structure": {"cell": {"a": 6.943, "c": 17.463}, "sites": [["Cs", "3a", 0, 0, 0], ["Rb", "3a", 0, 0, 0.2225], ["Rb", "3a", 0, 0, 0.7322], ["U", "3a", 0, 0, 0.5125], ["F", "9b", 0.0583, 0.3476, 0.1181], ["F", "9b", 0.0866, 0.6745, 0.2676]], "relaxed_in": "r²SCAN+U (U = 1 eV on uranium)", "starting_structure": "a calculated one from the Alexandria database"}, "ground_state": {"method": "r²SCAN+U", "program": "dft", "energy_above_hull_meV_per_atom": 45, "magnetic_order": "ferromagnetic", "kind_of_order_is_decided_in_this_method": false}, "notes_on_the_results": {"notes": ["In 10²¹ V/m², Vzz comes out as +7.03 (asymmetry 0.00) at U. That isn't given as a value, since the f shell may be partly filled, and this calculation can't be relied on for which of its orbitals are filled.", "The remaining notes are on the crystal's structure and ground state.", "The crystal's relaxation began in space group P1 with 10 atoms in the primitive cell, and ended within 0.03 Å of the higher symmetry of space group R3.", "The magnetic order is undecided, since the lowest states are too close to rank with confidence.", "The electrons with a U may settle in several states, and this is the lowest that a search found in this cell."]}, "run_times": {"this_property": ["r²SCAN+U single point with electric field gradients (10 atoms, 180 k-points, spin-polarised): 97 s on 16 vCPUs (Intel Xeon)."]}}